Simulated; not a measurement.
{"formula": "Zr4PtGa3", "space_group": "Pmm2", "property": "optical response and colour of a metal", "method": {"name": "r²SCAN", "program": "dft", "known_error": "In our tests on 21 metals, its reflectance near 633 nm missed the measured one by 4 percentage points in the median, but by 19 to 28 in copper, TiN and AuAl₂, and in an earlier test by 38 in VN."}, "notes": ["The spectrum is that of independent particles, without local fields or spin–orbit coupling. The free electrons' damping isn't calculated, but taken as 0.1 eV. The transitions between bands are smeared by 0.1 eV, and their lifetimes, which would smooth peaks and dips, are left out.", "A reflectance is a flat surface's at normal incidence, and the colour is that of its mirror reflection in daylight. They and ε are means over polarisations. The film is free-standing and has that mean ε, and the sunlight is AM1.5G. The sphere is far smaller than the wavelength, and a value for a range is a mean over photon energy.", "The lowest plasmon is taken as the first energy at which ε₁ rises through zero with an ε₂ under 2, or under 5 if that zero is sharp. The strongest peak of energy loss can lie far higher. Over 8 eV ε₁ often grazes zero, so the plasmon can be many eV wide, and another zero could have counted. Its energy hasn't been tested against measurement."], "values": {"unscreened_plasma_energy_of_free_electrons_eV": 3.04, "least_unscreened_plasma_energy_over_polarisations_eV": 1.85, "polarisation_of_plasmon_and_onset": "along b", "lowest_plasmon_eV": 15.66, "interband_onset_eV": null, "reflectance_percent": {"450 nm": 43, "550 nm": 49, "633 nm": 52, "650 nm": 53}, "permittivity_at_633_nm": {"ε1": -1.2, "ε2": 17}, "interband_ε2": {"0.5 eV": 57, "0.75 eV": 64, "1 eV": 45, "1.25 eV": 27, "1.5 eV": 20, "2 eV": 16, "3 eV": 12, "5 eV": 9.1}, "plasmonic_quality_−ε1/ε2_at_633_nm": 0.07, "colour_CIELAB": {"L*": 75, "a*": 1, "b*": 5, "C*": 5}, "sunlight_absorbed_by_an_opaque_piece_percent": 44, "daylight_through_a_10_nm_film_percent": 30, "width_of_hyperbolic_range_eV": 0.0, "absorption_of_a_small_sphere_in_water_um2_per_um3": {"400 to 700 nm": 17, "700 to 1350 nm": 5.9}, "mean_interband_ε2_from_800_to_2500_nm": 42}, "structure": {"cell": {"a": 3.86, "b": 3.887, "c": 10.307}, "sites": [["Zr", "1a", 0, 0, 0], ["Zr", "1b", 0, 0.5, 0.2881], ["Zr", "1c", 0.5, 0, 0.4959], ["Zr", "1d", 0.5, 0.5, 0.7794], ["Pt", "1a", 0, 0, 0.7342], ["Ga", "1b", 0, 0.5, 0.5592], ["Ga", "1c", 0.5, 0, 0.2217], ["Ga", "1d", 0.5, 0.5, 0.0628]], "relaxed_in": "r²SCAN", "starting_structure": "a calculated one from the Alexandria database"}, "ground_state": {"method": "r²SCAN", "program": "dft", "energy_above_hull_meV_per_atom": 47, "magnetic_order": "none"}, "notes_on_the_results": {"notes": ["The free electrons' plasma energy is 3.04 eV (3.1 along a, 3.9 along b and 1.8 along c). The plasmon is given for light polarised along b, where the crystal conducts best. That polarisation's ε₁ first rises through zero at 0.65 eV, but with an ε₂ of 56 that is too damped to count as a plasmon. The lowest zero that is sharp, or has little loss, is the plasmon at 15.66 eV.", "Up to 8 eV, the mean ε₂ of the transitions between bands has a local peak of 11 at 6.5 eV. For light polarised along b, the ε₂ of the transitions between bands is already over 1 at 0.3 eV, the lowest energy that is looked at, so no onset is given. A clear window, in which it stays under 1 just above the plasmon, is looked for only where the plasmon lies under 5 eV.", "At 633 nm, by axis, ε is −3.0 + 19i along a, 2.9 + 15i along b and −3.5 + 16i along c. Depending on the polarisation, it reflects 56% along a, 46% along b and 55% along c, a contrast of 10 points.", "The absorption of a small sphere of it in water has no strong, clear peak between 0.5 and 5 eV, but rises to 47 μm² per μm³ by 5 eV. The sphere's plasmon needs ε₁ near −3.5 and a small ε₂.", "From 4.23 eV to 4.99 eV, ε₁ is negative for one polarisation and positive for another, and that is the widest of several such stretches. But to count as hyperbolic it has to be larger in size than ε₂ in both, and no such range is 0.05 eV wide. Within that stretch it comes nearest at 4.40 eV, where ε is −1.3 + 9.7i along a, 1.3 + 12i along b and 2.1 + 11i along c."]}, "run_times": {"this_property": ["r²SCAN single point with independent-particle optics (8 atoms, 384 k-points, 192-point k-mesh for the optics, 125 bands, k·p interpolation between the k-points): 89 s on 4 vCPUs (AMD EPYC)."]}}